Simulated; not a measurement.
{"formula": "Zr2N2S", "space_group": "P-3m1", "property": "refractive index and optical absorption", "method": {"name": "r²SCAN by independent particles, moved to HSE06's gap, without excitons, local fields, phonons or spin–orbit coupling", "program": "dft", "known_error": "In our tests on 54 crystals with direct gaps over 1.2 eV, it missed the refractive index measured below the gap by 3% on average, while Abbe numbers were about a quarter too high, and absorption near the edge was often only half the measured."}, "notes": ["The onsets share the error of HSE06's gap. In our tests on 150 semiconductors to which it gave 1 to 4 eV, HSE06 missed the measured gap by 0.3 eV on average, and was up to about 1 eV too narrow in ionic ones.", "The remaining notes are on the crystal's structure and ground state.", "A real form can lie above another if it is made at high pressure or temperature. DFT can also misrank two forms, as r²SCAN puts rutile above anatase, and hcp Co above bcc."], "values": {"refractive_index_at_long_wavelengths": 2.82, "electronic_permittivity": 7.94, "refractive_index_at_589_nm": 2.99, "refractive_index_at_589_nm_by_polarisation": {"across c": 3.0, "along c": 2.96}, "birefringence_at_long_wavelengths": 0.026, "birefringence_at_589_nm": 0.045, "abbe_number": null, "onset_of_direct_absorption_at_1_per_μm_eV": 2.88, "onset_above_band_gap_eV": 1.45, "onset_of_direct_absorption_at_10_per_μm_eV": 3.69, "direct_absorption_at_589_nm_per_μm": 0, "efficiency_of_an_ideal_solar_cell_0.5_μm_thick_by_direct_absorption_percent": 2.5}, "structure": {"cell": {"a": 3.618, "c": 6.439}, "sites": [["Zr", "2d", "1/3", "2/3", 0.296], ["N", "2d", "1/3", "2/3", 0.6342], ["S", "1a", 0, 0, 0]], "relaxed_in": "r²SCAN", "starting_structure": "a measured one from the Crystallography Open Database"}, "ground_state": {"method": "r²SCAN", "program": "dft", "energy_above_hull_meV_per_atom": 11, "magnetic_order": "none"}, "notes_on_the_results": {"notes": ["Every transition is moved up by 0.65 eV, which makes the least direct gap 2.61 eV, as in HSE06. The band gap in HSE06 is 1.42 eV, and without phonons nothing is absorbed between the two.", "The transition across r²SCAN's least direct gap, at K, is forbidden or nearly so: its Kane energy 2|p|²/m is under 0.01 eV. The first transition at that point whose mean Kane energy is 1 eV or more lies 1.33 eV higher.", "Some polarisation reaches 1 per μm at 2.82 eV, and at 3.34 eV all of them do, a spread of 0.52 eV. By axis, it is first reached at 2.82 eV across c and 3.34 eV along c.", "Up to 10 eV, the mean ε₂, smoothed, has peaks of 13 at 5.7 eV, 11 at 7.4 eV and 10 at 8.6 eV.", "The mean index rises by 0.1504 from 656 to 486 nm, for an Abbe number of 13.2, which doesn't count, since the crystal absorbs at or near those wavelengths.", "Sunlight (AM1.5G) offers 31.9 mA/cm² above the band gap of 1.42 eV, of which a film 500 nm thick on a mirror, with no reflection at its front, absorbs 2.6 by direct transitions. With only the radiative loss of a perfect absorber with that gap, a film's efficiency would be 2.5%. With so indirect a gap a real film also absorbs with a phonon's help, as silicon does, and could be far more efficient.", "The remaining notes are on the crystal's structure and ground state.", "The crystal lies 11 meV per atom above another structure of this formula, a measured one (COD 4124514) in space group P6_3/mmc.", "At its size, the gap in r²SCAN is typically 20 to 40% too narrow, by our tests, and can be under half the real one."]}, "run_times": {"this_property": ["HSE06 single point (5 atoms, 243 k-points): 8 s on 16 vCPUs (AMD EPYC).", "r²SCAN single point with independent-particle optics, 2 runs (5 atoms, 288 k-points): 6 s (1 k-point for the optics, 19 empty bands) and 59 s (27 empty bands) on 4 vCPUs (AMD EPYC).", "Together these used 6.5 vCPU-minutes."]}}